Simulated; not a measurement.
{"formula": "Cu2InAlSe2S2", "space_group": "P1", "property": "refractive index and optical absorption", "method": {"name": "r²SCAN by independent particles, moved to HSE06's gap, without excitons, local fields, phonons or spin–orbit coupling", "program": "dft", "known_error": "In our tests on 54 crystals with direct gaps over 1.2 eV, it missed the refractive index measured below the gap by 3% on average, while Abbe numbers were about a quarter too high, and absorption near the edge was often only half the measured."}, "notes": ["The onsets share the error of HSE06's gap. In our tests on 80 compounds of Cu or Ag, HSE06 missed the measured gap by 0.35 eV on average, and was usually too narrow.", "The remaining notes are on the crystal's structure and ground state.", "r²SCAN puts Cu's and Ag's filled d levels too high, so such a compound's gap is typically 0.6 to 1.1 eV too narrow, and can close."], "caution": "Some of these results are doubtful; see the notes after them.", "values": {"refractive_index_at_long_wavelengths": 2.61, "electronic_permittivity": 6.81, "refractive_index_at_589_nm": 2.9, "refractive_index_at_589_nm_by_polarisation": {"at 18° from c": 2.88, "at 38° from b": 2.92, "at 38° from a": 2.92}, "birefringence_at_long_wavelengths": 0.048, "birefringence_at_589_nm": 0.042, "abbe_number": null, "onset_of_direct_absorption_at_1_per_μm_eV": 1.8, "onset_above_band_gap_eV": 0.07, "onset_of_direct_absorption_at_10_per_μm_eV": 2.82, "direct_absorption_at_589_nm_per_μm": 4.0, "efficiency_of_an_ideal_solar_cell_0.5_μm_thick_by_direct_absorption_percent": 25.8}, "structure": {"cell": {"a": 5.549, "b": 5.551, "c": 6.771, "alpha": 114.16, "beta": 113.85, "gamma": 89.99}, "sites": [["Cu", "1a", 0, 0, 0], ["Cu", "1a", 0.2832, 0.7797, 0.4997], ["In", "1a", 0.7431, 0.2795, 0.4994], ["Al", "1a", 0.5016, 0.5426, 0.9993], ["Se", "1a", 0.1521, 0.1461, 0.7635], ["Se", "1a", 0.8877, 0.4157, 0.2354], ["S", "1a", 0.3633, 0.8808, 0.2343], ["S", "1a", 0.6178, 0.6704, 0.7644]], "relaxed_in": "r²SCAN", "starting_structure": "a calculated one from the Open Quantum Materials Database"}, "ground_state": {"method": "r²SCAN", "program": "dft", "energy_above_hull_meV_per_atom": 42, "magnetic_order": "none"}, "notes_on_the_results": {"notes": ["Every transition is moved up by 0.81 eV, which makes the least direct gap 1.73 eV, as in HSE06. That is also its band gap.", "The transition across r²SCAN's least direct gap, at Γ, is allowed: its Kane energy 2|p|²/m is 1.41 eV, as a mean over polarisations. Another strong transition lies only 0.11 eV higher, and isn't counted.", "Some polarisation reaches 1 per μm at 1.75 eV, and at 1.88 eV all of them do, a spread of 0.13 eV. The first polarisation lies at 55° from a and the last at 38° from c, 85° apart.", "Up to 9 eV, the mean ε₂, smoothed, has peaks of 5.2 at 3.1 eV, 8.9 at 6.0 eV and 9.1 at 7.7 eV.", "Light of 589 nm lies above the direct gap, so the index there is the real part of a complex one, which we haven't tested and which can change fast with the wavelength. The mean index rises by 0.0512 from 656 to 486 nm, for an Abbe number of 37.2, which doesn't count, since the crystal absorbs at or near those wavelengths.", "Sunlight (AM1.5G) offers 21.7 mA/cm² above the band gap of 1.73 eV, of which a film 500 nm thick on a mirror, with no reflection at its front, absorbs 19.7. With only the radiative loss of a perfect absorber with that gap, a film's efficiency would be 25.8%."]}, "run_times": {"this_property": ["HSE06 single point with band energies (8 atoms, 100 k-points, bands at 6 k-points): 29 s on 16 vCPUs (AMD EPYC).", "r²SCAN single point with independent-particle optics, 2 runs (8 atoms, 240 k-points): 20 s (1 k-point for the optics, 13 empty bands) and 3.9 min (33 empty bands) on 16 vCPUs (AMD EPYC).", "Together these used 76 vCPU-minutes."]}}